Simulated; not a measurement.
{"formula": "GeSe2", "space_group": "P2_1/c", "property": "Bader charges", "method": {"name": "r²SCAN+rVV10, with Bader's analysis of the density", "program": "our DFT code", "known_error": "In our tests on over 100 crystals, our DFT code's and VASP's mean charges of an element differed by 0.01 e in the median, and by about 0.3 e at most, in perchlorates, where our DFT code's match a calculation with all the electrons."}, "notes": ["Sites are numbered by element in the order of the structure's list, and are given only where an element's atoms differ by 0.05 e or more.", "A Bader charge is not an oxidation state: in a salt it's usually smaller, and in an alloy it also counts how the atoms share the space.", "Our own script averages the atoms' charges, and gives any maximum of the density on a bond between two like atoms of a non-metal or metalloid to those atoms.", "The remaining notes are on the crystal's structure and ground state.", "A real form can lie above another if it is made at high pressure or temperature. DFT can also misrank two forms, as r²SCAN puts rutile above anatase, and hcp Co above bcc.", "The gap in r²SCAN+rVV10 is typically 20 to 30% too narrow, by our tests."], "caution": "The crystal's structure or ground state is in some doubt; see the notes after the results.", "values": {"mean_charges_e": {"Ge": 1.02, "Se": -0.51}, "charges_of_unlike_sites_e": {"Se1": -0.52, "Se2": -0.52, "Se3": -0.5, "Se4": -0.5, "Se5": -0.5, "Se6": -0.49, "Se7": -0.51, "Se8": -0.55}, "mean_basin_volumes_Å3": {"Ge": 15.2, "Se": 36.0}}, "structure": {"cell": {"a": 7.035, "b": 16.937, "c": 11.844, "beta": 90.84}, "sites": [["Ge", "4e", 0.1708, 0.1492, 0.2772], ["Ge", "4e", 0.1592, 0.5005, 0.2994], ["Ge", "4e", 0.342, 0.1537, 0.7216], ["Ge", "4e", 0.326, 0.6903, 0.2269], ["Se", "4e", 0.0824, 0.6605, 0.0948], ["Se", "4e", 0.1585, 0.2449, 0.1334], ["Se", "4e", 0.174, 0.0223, 0.1927], ["Se", "4e", 0.2296, 0.116, 0.9019], ["Se", "4e", 0.2774, 0.0358, 0.6195], ["Se", "4e", 0.326, 0.6775, 0.791], ["Se", "4e", 0.3278, 0.6071, 0.3863], ["Se", "4e", 0.4259, 0.1705, 0.4034]], "relaxed_in": "r²SCAN+rVV10", "starting_structure": "a calculated one from the Materials Project"}, "ground_state": {"method": "r²SCAN+rVV10", "program": "our DFT code", "energy_above_hull_meV_per_atom": 9, "magnetic_order": "none"}, "notes_on_the_results": {"notes": ["The remaining notes are on the crystal's structure and ground state.", "The crystal lies 9 meV per atom above another structure of this formula, one from the Materials Project in space group I-42d, whose strongest bonds, judged by their lengths, form a three-dimensional network."]}, "run_times": {"this_property": ["Our DFT code, r²SCAN+rVV10 single point with Bader charges (48 atoms, 36 k-points): 1.7 min on 16 vCPUs (AMD EPYC)."]}}